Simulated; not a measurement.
{"series": "Wet etching by peracetic acid, as an oxidant, with 3 further water molecules: Si–H, with H or SiH₃ on the centre", "what_changes": "the number of SiH₃ groups on the centre", "about": "These values are gathered from the members' own records, and the series may have further members that aren't given here. A pair of members is compared in the methods that have both. The methods disagree on it if two put it in opposite orders, each by more than any stated margin, and it's otherwise too close to tell if one is within that margin. Signs are counted likewise. A percentage is null where the mean size is within the margin. Agreement between methods doesn't show that they're right.", "quantities": [{"quantity": "the free-energy barrier at 25 °C, in kJ/mol, as the largest rise from the separate reactants, their complex or an intermediate", "methods_and_checks": ["Each cluster is a free molecule, whose name gives the bond that breaks after a dash, or as atoms 1 and 2 of its SMILES, and one step's rate isn't a film's etch rate. The functionals' values are def2-TZVPD single points by PySCF 2.15.1, in SMD water unless another continuum is named, on B3LYP-D4's structures, which a learned potential proposed, and with B3LYP-D4's vibrations. Any CCSD(T) is Psi4 1.11's DLPNO, with MP2's correction to the basis limit and ωB97M-V's solvation. The separate reactants are the cluster alone, and the etchant with its waters, each at 1 mol/L but for water, which is pure. Every method's barrier is along the path whose top is the lowest found by ωB97M-V, though it may start from a minimum beside that path, and every method's highest free energy is on that same path, which needn't be the lowest by the other methods. These calculations missed their check against measurements. ωB97M-V's barriers are 13 kJ/mol (17%) off on average for molecules in water, and order 49 of 53 clearly different pairs rightly, but its differences are about as far off as the measured ones are large. Against films' etch rates it's 27 kJ/mol (30%) off for Si, Ge and their compounds, and 44 (54%) too low for metals' oxides. It orders only 24 of 35 clear pairs of films rightly, and wrongly makes nitride faster than silica in dilute HF, and Ge slower than Si in H₂O₂.", "In our oxidations by peroxides, ωB97M-V is on average 14 kJ/mol (about 12% of the barrier) above CCSD(T) at 100 highest saddles whose O–O is over 1.7 Å, by up to 49, but on average level with it at 292 shorter ones. So a barrier with a long O–O is probably too high, and its choice between two mechanisms with unlike O–O lengths is unreliable.", "The products' complex is the lowest oxidised form that was found, which may lie further steps beyond the last saddle."], "members": [{"member": "SiH₃–H", "note": "Oxidation in one step.", "ωB97M-V": 136.9, "PBE0-D3(BJ)": 118.4, "r²SCAN-D4": 91.4, "LC-ωPBE-D3(BJ)": 151.7, "CCSD(T)": 135.6, "ωB97M-V in C-PCM": 146.5}, {"member": "SiH₂(SiH₃)–H", "note": "Oxidation in one step. Its record lists a doubt.", "ωB97M-V": 141.8, "PBE0-D3(BJ)": 123.3, "LC-ωPBE-D3(BJ)": 159.8, "CCSD(T)": 139.6, "ωB97M-V in C-PCM": 152.7}, {"member": "Si(SiH₃)₃–H", "note": "Oxidation in one step. Its record lists a doubt.", "ωB97M-V": 143.7, "LC-ωPBE-D3(BJ)": 163.0, "ωB97M-V in C-PCM": 155.1}]}, {"quantity": "the path's highest free energy above the separate reactants at 25 °C, in kJ/mol", "methods_and_checks": ["Each cluster is a free molecule, whose name gives the bond that breaks after a dash, or as atoms 1 and 2 of its SMILES, and one step's rate isn't a film's etch rate. The functionals' values are def2-TZVPD single points by PySCF 2.15.1, in SMD water unless another continuum is named, on B3LYP-D4's structures, which a learned potential proposed, and with B3LYP-D4's vibrations. Any CCSD(T) is Psi4 1.11's DLPNO, with MP2's correction to the basis limit and ωB97M-V's solvation. The separate reactants are the cluster alone, and the etchant with its waters, each at 1 mol/L but for water, which is pure. Every method's barrier is along the path whose top is the lowest found by ωB97M-V, though it may start from a minimum beside that path, and every method's highest free energy is on that same path, which needn't be the lowest by the other methods. These calculations missed their check against measurements. ωB97M-V's barriers are 13 kJ/mol (17%) off on average for molecules in water, and order 49 of 53 clearly different pairs rightly, but its differences are about as far off as the measured ones are large. Against films' etch rates it's 27 kJ/mol (30%) off for Si, Ge and their compounds, and 44 (54%) too low for metals' oxides. It orders only 24 of 35 clear pairs of films rightly, and wrongly makes nitride faster than silica in dilute HF, and Ge slower than Si in H₂O₂.", "In our oxidations by peroxides, ωB97M-V is on average 14 kJ/mol (about 12% of the barrier) above CCSD(T) at 100 highest saddles whose O–O is over 1.7 Å, by up to 49, but on average level with it at 292 shorter ones. So a barrier with a long O–O is probably too high, and its choice between two mechanisms with unlike O–O lengths is unreliable.", "The products' complex is the lowest oxidised form that was found, which may lie further steps beyond the last saddle."], "members": [{"member": "SiH₃–H", "ωB97M-V": 136.9, "PBE0-D3(BJ)": 118.4, "r²SCAN-D4": 91.4, "LC-ωPBE-D3(BJ)": 151.7, "CCSD(T)": 135.6, "ωB97M-V in C-PCM": 146.5}, {"member": "SiH₂(SiH₃)–H", "ωB97M-V": 141.8, "PBE0-D3(BJ)": 123.3, "LC-ωPBE-D3(BJ)": 159.8, "CCSD(T)": 139.6, "ωB97M-V in C-PCM": 152.7}, {"member": "Si(SiH₃)₃–H", "ωB97M-V": 143.7, "LC-ωPBE-D3(BJ)": 163.0, "ωB97M-V in C-PCM": 155.1}]}, {"quantity": "the free energy of the whole reaction with the neutral reagent, between separate molecules with no explicit water at 25 °C, in kJ/mol", "methods_and_checks": ["Each cluster is a free molecule, whose name gives the bond that breaks after a dash, or as atoms 1 and 2 of its SMILES, and one step's rate isn't a film's etch rate. The functionals' values are def2-TZVPD single points by PySCF 2.15.1, in SMD water unless another continuum is named, on B3LYP-D4's structures, which a learned potential proposed, and with B3LYP-D4's vibrations. Any CCSD(T) is Psi4 1.11's DLPNO, with MP2's correction to the basis limit and ωB97M-V's solvation. The separate reactants are the cluster alone, and the etchant with its waters, each at 1 mol/L but for water, which is pure.", "Against eight measured equilibria, ωB97M-V's net reactions are 28 kJ/mol (109%) too favourable for the four in which HF replaces a borate's OH, and 6 (47%) off on average for the rest."], "members": [{"member": "SiH₃–H", "ωB97M-V": -416.0, "PBE0-D3(BJ)": -407.2, "r²SCAN-D4": -402.0, "LC-ωPBE-D3(BJ)": -417.4, "CCSD(T)": -425.6, "ωB97M-V in C-PCM": -411.5}, {"member": "SiH₂(SiH₃)–H", "ωB97M-V": -409.5, "PBE0-D3(BJ)": -400.2, "r²SCAN-D4": -394.8, "LC-ωPBE-D3(BJ)": -411.0, "CCSD(T)": -418.4, "ωB97M-V in C-PCM": -405.1}, {"member": "Si(SiH₃)₃–H", "ωB97M-V": -395.1, "PBE0-D3(BJ)": -386.7, "r²SCAN-D4": -381.6, "LC-ωPBE-D3(BJ)": -396.7, "CCSD(T)": -402.4, "ωB97M-V in C-PCM": -390.6}], "agreement": {"margin": 4.0, "all methods": {"on_each_member's_sign": {"agree": 3, "disagree": 0}, "on_each_pair's_order": {"agree": 3, "disagree": 0}}, "PBE0-D3(BJ) against ωB97M-V": {"on_each_member's_sign": {"agree": 3, "disagree": 0}, "on_each_pair's_order": {"agree": 3, "disagree": 0}, "mean_difference": 8.83, "mean_absolute_difference_as_percent_of_the_mean_size": 2.2, "mean_absolute_difference_in_changes_between_members_as_percent_of_their_mean_size": 4.3}, "r²SCAN-D4 against ωB97M-V": {"on_each_member's_sign": {"agree": 3, "disagree": 0}, "on_each_pair's_order": {"agree": 3, "disagree": 0}, "mean_difference": 14.1, "mean_absolute_difference_as_percent_of_the_mean_size": 3.5, "mean_absolute_difference_in_changes_between_members_as_percent_of_their_mean_size": 5.7}, "LC-ωPBE-D3(BJ) against ωB97M-V": {"on_each_member's_sign": {"agree": 3, "disagree": 0}, "on_each_pair's_order": {"agree": 3, "disagree": 0}, "mean_difference": -1.5, "mean_absolute_difference_as_percent_of_the_mean_size": 0.4, "mean_absolute_difference_in_changes_between_members_as_percent_of_their_mean_size": 1.0}, "CCSD(T) against ωB97M-V": {"on_each_member's_sign": {"agree": 3, "disagree": 0}, "on_each_pair's_order": {"agree": 3, "disagree": 0}, "mean_difference": -8.6, "mean_absolute_difference_as_percent_of_the_mean_size": 2.1, "mean_absolute_difference_in_changes_between_members_as_percent_of_their_mean_size": 11.0}, "ωB97M-V in C-PCM against ωB97M-V": {"on_each_member's_sign": {"agree": 3, "disagree": 0}, "on_each_pair's_order": {"agree": 3, "disagree": 0}, "mean_difference": 4.47, "mean_absolute_difference_as_percent_of_the_mean_size": 1.1, "mean_absolute_difference_in_changes_between_members_as_percent_of_their_mean_size": 0.5}}}]}